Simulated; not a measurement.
{"formula": "Y2Pd4InGe3", "space_group": "P-4m2", "property": "orbital make-up of the electronic states", "method": {"name": "r²SCAN, with Löwdin's projections of the states", "program": "our DFT code", "known_error": "In our tests on 61 crystals, our DFT code and VASP agreed within 0.05 eV on a centre and 1 point on a share nine times in ten, but another choice of orbitals often changes a share by 10 to 60% of itself, and typically moves a centre by 0.1 eV, or by 0.3 for an early metal's d and 0.7 for a metal's p."}, "notes": ["Our DFT code projects the states on free atoms' orbitals, made orthogonal by Löwdin's method, and our own script averages over energy, so counts and shares are approximate.", "A shell's centre is the mean energy of the middle 80% of its filled states, over all its element's atoms, and its marks are the means around their 10% and 90% points. Its count includes its share of the bonds, so a formally empty shell has one too.", "Energies are from the Fermi level, and states are counted down to −12 eV, or −17 for Y 4d, In 5s, In 5p, Ge 4s and Ge 4p. A shell may have gaps between its marks, so its centre is a mean and needn't be a level. Weight in a distant band can pull a mark far out, and the centre too.", "Densities of states are of both spins, and are converged to about 5%, except beside narrow peaks and in dips. Those at the Fermi level are averaged over about 0.1 eV, so beside a steep edge they take in its tail.", "The rest of the states lies in shells that aren't named, such as most elements' outer s, or in no orbital, as between the atoms. Most metals' empty p shells aren't projected on, so their neighbours' counts and shares take in part of that weight.", "The d shell of Y is wide enough to take in part of the neighbours' states, so its weight in the filled states and at the Fermi level can be too high.", "These states are calculated without spin–orbit coupling, which would split In 5p."], "values": {"filled_shells": {"Y 4d": {"electrons_per_atom": 1.9, "centre_eV": -2.37, "lower_mark_eV": -7.1, "upper_mark_eV": -0.3}, "Pd 4d": {"electrons_per_atom": 9.3, "centre_eV": -3.65, "lower_mark_eV": -5.2, "upper_mark_eV": -2.0}, "In 5s": {"electrons_per_atom": 1.1, "centre_eV": -6.18, "lower_mark_eV": -9.5, "upper_mark_eV": -1.6}, "In 5p": {"electrons_per_atom": 2.1, "centre_eV": -3.5, "lower_mark_eV": -9.1, "upper_mark_eV": -0.5}, "Ge 4s": {"electrons_per_atom": 1.4, "centre_eV": -9.11, "lower_mark_eV": -10.4, "upper_mark_eV": -3.2}, "Ge 4p": {"electrons_per_atom": 2.9, "centre_eV": -3.35, "lower_mark_eV": -5.7, "upper_mark_eV": -0.6}}, "states_at_the_fermi_level_per_eV_per_atom": 0.49, "mean_states_per_eV_per_atom_in_ranges_from_the_fermi_level": {"−1.5 to 0 eV": 0.52, "−0.3 to 0 eV": 0.5, "0 to 0.3 eV": 0.49, "0 to 1.5 eV": 0.39}, "shares_at_the_fermi_level_percent": {"Y 4d": 30, "Ge 4p": 28, "Pd 4d": 25, "In 5p": 6, "Ge 4s": 2, "In 5s": 1, "the rest": 7}, "states_at_the_fermi_level_per_eV_per_atom_of_its_element": {"Y 4d": 0.73, "Pd 4d": 0.31, "In 5s": 0.048, "In 5p": 0.31, "Ge 4s": 0.039, "Ge 4p": 0.46}}, "structure": {"cell": {"a": 4.195, "c": 10.782}, "sites": [["Y", "2g", 0, 0.5, 0.2378], ["Pd", "1a", 0, 0, 0], ["Pd", "1b", 0.5, 0.5, 0], ["Pd", "2g", 0, 0.5, 0.649], ["In", "1c", 0.5, 0.5, 0.5], ["Ge", "1d", 0, 0, 0.5], ["Ge", "2g", 0, 0.5, 0.872]], "relaxed_in": "r²SCAN", "starting_structure": "a calculated one from the Alexandria database"}, "ground_state": {"method": "r²SCAN", "program": "our DFT code", "energy_above_hull_meV_per_atom": 57, "magnetic_order": "none"}, "notes_on_the_results": {"notes": ["Within 1.5 eV of the Fermi level the density of states, per eV and atom and averaged over about 0.1 eV, is highest (0.62) at −0.40 eV. Within 1.5 eV of the Fermi level it is lowest (0.28) at the upper end of that range."]}, "run_times": {"this_property": ["Our DFT code, r²SCAN single point with density of states (10 atoms, 324 k-points, 1,536-point k-mesh for the density of states): 77 s on 16 vCPUs (Intel Xeon)."]}}